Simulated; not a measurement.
{"material": "amorphous Dy₀.₇Ta₀.₃O₁.₅₄N₀.₁₇ on GaAs", "family": "amorphous insulators on silicon, germanium and other cubic channels", "design": {"channel": "GaAs", "host": "Dy", "guest": "Ta", "share": 0.3, "nitrogen": 0.1}, "what": "one periodic stack of amorphous Dy₀.₇Ta₀.₃O₁.₅₄N₀.₁₇ and GaAs(001), with two interfaces", "formula": "Dy33Ga48Ta14As40N9O83", "method": "A stack is periodic, with two abrupt interfaces on GaAs(001), and has no native oxide, interlayer, hydrogen or fixed charge. Both of the channel's faces end in Ga. The insulator has just enough extra anions to take the electrons of the faces' cut bonds. The insulator was melted and quenched between the faces by the learned potential PET-MAD, with every mass set to 25 u, under restraints that keep the channel whole, its back bonds free of anions, the anions apart and the film unpolarised. Then r²SCAN relaxed it for up to about eight steps at one k-point, with the channel's inner planes held, and lined up the two sides by the potentials at their atoms. The insulator's edges are medians over 6 cells of the glass alone, which PET-MAD quenched and r²SCAN relaxed. They are from PBE0 with 1/ε∞ of exact exchange, in one snapshot of PET-MAD's zero-point and 300 K vibrations. The channel's edges are HSE06's at r²SCAN's lattice, with the valence edge raised as spin–orbit coupling raises r²SCAN's. The code is our DFT code, but for the channel's lattice and spin–orbit shift and the glass's ε∞, which are VASP's.", "check_against_measurements": {"summary": "This method failed its check, against internal photoemission from one group on 12 channels and photoemission from seven groups on silicon. Between channels, a change in the insulator's conduction edge over the channel's valence edge was 0.68 eV off (root mean square), where 0.5 was allowed and predicting no change gives 0.70. A change of insulator was 0.69 eV off for electrons, against 0.64, and 0.87 for holes, against 0.92. Without silica, both were about twice as far off as predicting no change. Against internal photoemission, the conduction edges of insulators other than silica lay 0.5 eV too low on silicon, on average, and 0.5 eV too high on germanium. Barriers for holes were 0.7 eV too high on average, and Al₂O₃'s and HfO₂'s on silicon 0.9 to 2.3 eV too high. Nine of the alloy channels weren't compared, SiGe among them. The channel's gap, which the barrier for electrons subtracts, is unchecked, as are the density, the permittivity and the bonds.", "properties": {}}, "known_limit": "Where our DFT code holds a lanthanide's 4f shell in the core, it uses pslibrary's PAW files with an added f projector. That projector was set by agreement with VASP, so a repeat in VASP isn't wholly independent.", "caveats": ["The potential feels no long-range field, and it sets where the ions near the interface end up, and so the interface's dipole. Melting eight pairs again in r²SCAN moved their mean barriers by up to 0.7 eV, and the standard errors leave that out.", "A stack has a gap if r²SCAN gives it over 0.3 eV at its one k-point. The others are averaged in, and the mean is unsound if they are the majority.", "The learned potential treated Dy as Y. DFT has Dy with its 4f shell in the core, so the edges leave out any 4f levels.", "By our own rule, a cell is partly crystallised if its cations' strongest Bragg peak is over half a perfect crystal's. Glassy ones have 0.15 to 0.4 of it, and some lie between.", "The hybrid's gaps of these glasses can miss those of real films by about 2 eV either way. Silica's is 9.9 eV against a measured 8.9 (Afanas'ev and Stesmans, 2000)."], "this_stack": {"electron_barrier_ev": 1.483, "hole_barrier_ev": 2.58, "r2scan_gap_at_one_k_point_ev": 1.484}, "mean_of_all_stacks": {"electron_barrier_ev": 1.532, "hole_barrier_ev": 2.531, "percent_with_a_gap": 100.0}, "partly_crystallised": false, "strongest_bragg_peak_of_the_cations": 0.278, "mean_atom_of_the_channel_faces": {"bonds_to_insulator_anions": 1.938, "bonds_to_insulator_cations": 0.0, "bonds_along_the_face": 0.0, "share_with_under_four_bonds": 0.062}, "largest_force_left_ev_angstrom": 0.118, "quench_ps": 13.8, "structure_from_learned_potential": {"lattice_angstrom": [[11.336, 0.0, 0.0], [0.0, 11.336, 0.0], [0.0, 0.0, 32.694]], "sites_fractional": [["Ga", 0.9879, 0.9664, 0.4447], ["Ga", 0.2741, 0.2629, 0.4358], ["Ga", 0.0263, 0.5427, 0.4373], ["Ga", 0.2344, 0.7565, 0.4258], ["Ga", 0.5235, 0.0305, 0.431], ["Ga", 0.7435, 0.2345, 0.4291], ["Ga", 0.4821, 0.4705, 0.437], ["Ga", 0.7694, 0.8045, 0.4416], ["As", 0.1334, 0.3878, 0.3954], ["As", 0.3778, 0.1302, 0.3881], ["As", 0.1158, 0.8889, 0.3874], ["As", 0.378, 0.6232, 0.3943], ["As", 0.6258, 0.3774, 0.3888], ["As", 0.8917, 0.122, 0.3943], ["As", 0.6302, 0.8833, 0.3915], ["As", 0.8695, 0.6383, 0.3967], ["Ga", 0.0052, 0.2568, 0.3499], ["Ga", 0.2531, 0.0056, 0.3461], ["Ga", 0.996, 0.7495, 0.3478], ["Ga", 0.2527, 0.5021, 0.3476], ["Ga", 0.5037, 0.2522, 0.3456], ["Ga", 0.7576, 0.0066, 0.3479], ["Ga", 0.5037, 0.7524, 0.3489], ["Ga", 0.7545, 0.5061, 0.3489], ["As", 0.125, 0.125, 0.3034], ["As", 0.375, 0.375, 0.3034], ["As", 0.125, 0.625, 0.3034], ["As", 0.375, 0.875, 0.3034], ["As", 0.625, 0.125, 0.3034], ["As", 0.875, 0.375, 0.3034], ["As", 0.625, 0.625, 0.3034], ["As", 0.875, 0.875, 0.3034], ["Ga", 0.0, 0.0, 0.2601], ["Ga", 0.25, 0.25, 0.2601], ["Ga", 0.0, 0.5, 0.2601], ["Ga", 0.25, 0.75, 0.2601], ["Ga", 0.5, 0.0, 0.2601], ["Ga", 0.75, 0.25, 0.2601], ["Ga", 0.5, 0.5, 0.2601], ["Ga", 0.75, 0.75, 0.2601], ["As", 0.125, 0.375, 0.2167], ["As", 0.375, 0.125, 0.2167], ["As", 0.125, 0.875, 0.2167], ["As", 0.375, 0.625, 0.2167], ["As", 0.625, 0.375, 0.2167], ["As", 0.875, 0.125, 0.2167], ["As", 0.625, 0.875, 0.2167], ["As", 0.875, 0.625, 0.2167], ["Ga", 0.0, 0.25, 0.1734], ["Ga", 0.25, 0.0, 0.1734], ["Ga", 0.0, 0.75, 0.1734], ["Ga", 0.25, 0.5, 0.1734], ["Ga", 0.5, 0.25, 0.1734], ["Ga", 0.75, 0.0, 0.1734], ["Ga", 0.5, 0.75, 0.1734], ["Ga", 0.75, 0.5, 0.1734], ["As", 0.125, 0.125, 0.13], ["As", 0.375, 0.375, 0.13], ["As", 0.125, 0.625, 0.13], ["As", 0.375, 0.875, 0.13], ["As", 0.625, 0.125, 0.13], ["As", 0.875, 0.375, 0.13], ["As", 0.625, 0.625, 0.13], ["As", 0.875, 0.875, 0.13], ["Ga", 0.0011, 0.0025, 0.0864], ["Ga", 0.2448, 0.251, 0.0879], ["Ga", 0.0012, 0.5029, 0.0849], ["Ga", 0.2423, 0.7518, 0.0844], ["Ga", 0.5015, 0.0002, 0.089], ["Ga", 0.744, 0.2596, 0.0867], ["Ga", 0.492, 0.5111, 0.0861], ["Ga", 0.7539, 0.7483, 0.0848], ["As", 0.1178, 0.3641, 0.0411], ["As", 0.3832, 0.1343, 0.0492], ["As", 0.1254, 0.8892, 0.0399], ["As", 0.363, 0.6272, 0.0384], ["As", 0.6286, 0.4001, 0.044], ["As", 0.8704, 0.1313, 0.0442], ["As", 0.6232, 0.8803, 0.0444], ["As", 0.8945, 0.6439, 0.0383], ["Ga", 0.966, 0.2581, 0.9948], ["Ga", 0.2842, 0.9998, 0.003], ["Ga", 0.9776, 0.8212, 0.9885], ["Ga", 0.2442, 0.4836, 0.9958], ["Ga", 0.4966, 0.2715, 0.007], ["Ga", 0.7256, 0.0306, 0.0034], ["Ga", 0.4803, 0.7788, 0.002], ["Ga", 0.7868, 0.4949, 0.0006], ["O", 0.7089, 0.982, 0.7648], ["N", 0.5638, 0.4907, 0.487], ["O", 0.7764, 0.5334, 0.5451], ["O", 0.3621, 0.9271, 0.6516], ["Dy", 0.9119, 0.3977, 0.7963], ["O", 0.0767, 0.9465, 0.499], ["Dy", 0.2628, 0.022, 0.5054], ["O", 0.8153, 0.5651, 0.947], ["O", 0.2189, 0.5999, 0.7012], ["O", 0.344, 0.3518, 0.7126], ["O", 0.5529, 0.6064, 0.8797], ["O", 0.5655, 0.6896, 0.9628], ["Dy", 0.744, 0.1795, 0.7467], ["Dy", 0.5832, 0.2926, 0.4987], ["O", 0.2818, 0.281, 0.8052], ["Ta", 0.1364, 0.7785, 0.509], ["O", 0.3116, 0.5007, 0.7751], ["Dy", 0.4425, 0.3451, 0.7768], ["O", 0.6247, 0.4357, 0.9346], ["N", 0.0233, 0.4831, 0.5721], ["O", 0.3351, 0.2569, 0.8947], ["N", 0.6163, 0.1666, 0.9782], ["O", 0.2443, 0.7051, 0.6249], ["O", 0.532, 0.4085, 0.8334], ["Dy", 0.5149, 0.9916, 0.7722], ["O", 0.6445, 0.8793, 0.6497], ["O", 0.8399, 0.3561, 0.7284], ["Dy", 0.2147, 0.2711, 0.9452], ["N", 0.5829, 0.8647, 0.8241], ["O", 0.8173, 0.0493, 0.6097], ["Dy", 0.189, 0.895, 0.6161], ["Ta", 0.1437, 0.4781, 0.5323], ["O", 0.8024, 0.3242, 0.887], ["O", 0.4729, 0.3609, 0.6141], ["Ta", 0.72, 0.1754, 0.6002], ["Dy", 0.1945, 0.4479, 0.8282], ["N", 0.1398, 0.4834, 0.9506], ["O", 0.8406, 0.2205, 0.8064], ["O", 0.6999, 0.0686, 0.5428], ["O", 0.0858, 0.8646, 0.6714], ["O", 0.8085, 0.5945, 0.714], ["O", 0.0011, 0.7613, 0.5438], ["O", 0.7727, 0.7436, 0.7889], ["O", 0.2988, 0.5163, 0.8779], ["O", 0.8062, 0.1279, 0.9274], ["Dy", 0.9251, 0.9814, 0.6621], ["Ta", 0.5464, 0.0153, 0.5357], ["O", 0.2431, 0.8383, 0.5519], ["O", 0.4608, 0.1557, 0.542], ["Dy", 0.3541, 0.6704, 0.5721], ["N", 0.2589, 0.0818, 0.9546], ["O", 0.4862, 0.7018, 0.635], ["O", 0.8343, 0.3506, 0.9747], ["O", 0.3971, 0.8981, 0.978], ["Dy", 0.9962, 0.7109, 0.7022], ["O", 0.5796, 0.2291, 0.8979], ["Dy", 0.9583, 0.434, 0.9166], ["O", 0.5397, 0.1668, 0.798], ["O", 0.0385, 0.142, 0.6477], ["O", 0.5899, 0.9456, 0.9198], ["O", 0.2287, 0.1008, 0.5711], ["Dy", 0.1844, 0.6425, 0.9106], ["Ta", 0.648, 0.6067, 0.5147], ["O", 0.4774, 0.974, 0.4856], ["O", 0.7245, 0.6361, 0.6244], ["Ta", 0.0784, 0.1585, 0.5917], ["Dy", 0.6486, 0.5887, 0.8164], ["Dy", 0.9002, 0.6446, 0.5869], ["Dy", 0.3262, 0.2929, 0.5753], ["Dy", 0.3547, 0.7333, 0.6791], ["O", 0.5217, 0.8962, 0.5732], ["O", 0.5871, 0.136, 0.6313], ["O", 0.7204, 0.4311, 0.7879], ["Dy", 0.4552, 0.4187, 0.8949], ["O", 0.6163, 0.1481, 0.4542], ["O", 0.9939, 0.6238, 0.6431], ["O", 0.789, 0.3001, 0.6305], ["O", 0.6754, 0.7345, 0.4813], ["O", 0.5996, 0.3143, 0.733], ["Dy", 0.9345, 0.1721, 0.8706], ["O", 0.2102, 0.1468, 0.4656], ["O", 0.8619, 0.1264, 0.7014], ["O", 0.5178, 0.0965, 0.7092], ["N", 0.8589, 0.9076, 0.4721], ["O", 0.6832, 0.3056, 0.5597], ["O", 0.8955, 0.8391, 0.8465], ["Dy", 0.9402, 0.2889, 0.6757], ["Dy", 0.1923, 0.9401, 0.9134], ["Dy", 0.8792, 0.369, 0.5284], ["O", 0.8411, 0.9137, 0.9763], ["O", 0.0279, 0.3541, 0.8552], ["O", 0.2213, 0.6289, 0.5203], ["Dy", 0.1425, 0.5096, 0.6305], ["O", 0.769, 0.8082, 0.5731], ["O", 0.4035, 0.3386, 0.4593], ["Ta", 0.7421, 0.9001, 0.8148], ["O", 0.8461, 0.5614, 0.8349], ["O", 0.7779, 0.0294, 0.8521], ["O", 0.7727, 0.3111, 0.4782], ["O", 0.2084, 0.3306, 0.5242], ["Dy", 0.7757, 0.9263, 0.9127], ["O", 0.0318, 0.9831, 0.5909], ["O", 0.3746, 0.3572, 0.9767], ["O", 0.6265, 0.448, 0.673], ["O", 0.0184, 0.2529, 0.94], ["O", 0.0651, 0.8046, 0.9409], ["O", 0.1009, 0.6876, 0.4563], ["N", 0.4994, 0.8566, 0.7171], ["Ta", 0.2132, 0.4537, 0.7289], ["Ta", 0.5127, 0.9626, 0.6732], ["Ta", 0.9446, 0.693, 0.8239], ["O", 0.0185, 0.4713, 0.4888], ["Dy", 0.2749, 0.1426, 0.8481], ["O", 0.7266, 0.742, 0.8983], ["Dy", 0.6987, 0.76, 0.7215], ["O", 0.1014, 0.3988, 0.6867], ["O", 0.1072, 0.0744, 0.8709], ["O", 0.0114, 0.6951, 0.773], ["Dy", 0.4845, 0.824, 0.8844], ["Ta", 0.7063, 0.2605, 0.9367], ["O", 0.2757, 0.492, 0.5786], ["N", 0.555, 0.6451, 0.562], ["O", 0.9529, 0.2072, 0.558], ["O", 0.0678, 0.6248, 0.8564], ["Dy", 0.5017, 0.287, 0.6754], ["Dy", 0.6639, 0.2646, 0.8377], ["O", 0.1614, 0.2978, 0.6096], ["Ta", 0.6612, 0.613, 0.9259], ["Ta", 0.7007, 0.4704, 0.7257], ["Dy", 0.8897, 0.939, 0.5412], ["O", 0.8553, 0.836, 0.6996], ["O", 0.2673, 0.841, 0.473], ["O", 0.088, 0.4351, 0.7687], ["O", 0.5967, 0.5897, 0.7495], ["Dy", 0.6345, 0.4634, 0.6058], ["O", 0.3028, 0.784, 0.9008], ["Dy", 0.4623, 0.0849, 0.9302], ["Ta", 0.6298, 0.7588, 0.6037], ["O", 0.3755, 0.9986, 0.8754]]}, "structure_after_r2scan": {"lattice_angstrom": [[11.336, 0.0, 0.0], [0.0, 11.336, 0.0], [0.0, 0.0, 32.694]], "sites_fractional": [["Ga", 0.9901, 0.9433, 0.4444], ["Ga", 0.2726, 0.2453, 0.4362], ["Ga", 0.0242, 0.5264, 0.4361], ["Ga", 0.2361, 0.7385, 0.4258], ["Ga", 0.5215, 0.0183, 0.4296], ["Ga", 0.7419, 0.2229, 0.4274], ["Ga", 0.4825, 0.4506, 0.4368], ["Ga", 0.7666, 0.7871, 0.4391], ["As", 0.1339, 0.3764, 0.3952], ["As", 0.3783, 0.1221, 0.3869], ["As", 0.1202, 0.8762, 0.3878], ["As", 0.3812, 0.6107, 0.3946], ["As", 0.6268, 0.3687, 0.3877], ["As", 0.8931, 0.1114, 0.3944], ["As", 0.63, 0.875, 0.39], ["As", 0.8699, 0.6277, 0.3955], ["Ga", 0.0019, 0.2511, 0.3501], ["Ga", 0.2497, 0.0012, 0.346], ["Ga", 0.9941, 0.7447, 0.3476], ["Ga", 0.2505, 0.4973, 0.348], ["Ga", 0.5011, 0.2485, 0.3451], ["Ga", 0.756, 0.0038, 0.3478], ["Ga", 0.5005, 0.7476, 0.3488], ["Ga", 0.7517, 0.5022, 0.3482], ["As", 0.125, 0.125, 0.3034], ["As", 0.375, 0.375, 0.3034], ["As", 0.125, 0.625, 0.3034], ["As", 0.375, 0.875, 0.3034], ["As", 0.625, 0.125, 0.3034], ["As", 0.875, 0.375, 0.3034], ["As", 0.625, 0.625, 0.3034], ["As", 0.875, 0.875, 0.3034], ["Ga", 0.0, 0.0, 0.2601], ["Ga", 0.25, 0.25, 0.2601], ["Ga", 0.0, 0.5, 0.2601], ["Ga", 0.25, 0.75, 0.2601], ["Ga", 0.5, 0.0, 0.2601], ["Ga", 0.75, 0.25, 0.2601], ["Ga", 0.5, 0.5, 0.2601], ["Ga", 0.75, 0.75, 0.2601], ["As", 0.125, 0.375, 0.2167], ["As", 0.375, 0.125, 0.2167], ["As", 0.125, 0.875, 0.2167], ["As", 0.375, 0.625, 0.2167], ["As", 0.625, 0.375, 0.2167], ["As", 0.875, 0.125, 0.2167], ["As", 0.625, 0.875, 0.2167], ["As", 0.875, 0.625, 0.2167], ["Ga", 0.0, 0.25, 0.1734], ["Ga", 0.25, 0.0, 0.1734], ["Ga", 0.0, 0.75, 0.1734], ["Ga", 0.25, 0.5, 0.1734], ["Ga", 0.5, 0.25, 0.1734], ["Ga", 0.75, 0.0, 0.1734], ["Ga", 0.5, 0.75, 0.1734], ["Ga", 0.75, 0.5, 0.1734], ["As", 0.125, 0.125, 0.13], ["As", 0.375, 0.375, 0.13], ["As", 0.125, 0.625, 0.13], ["As", 0.375, 0.875, 0.13], ["As", 0.625, 0.125, 0.13], ["As", 0.875, 0.375, 0.13], ["As", 0.625, 0.625, 0.13], ["As", 0.875, 0.875, 0.13], ["Ga", 0.0001, 0.0034, 0.0867], ["Ga", 0.2476, 0.25, 0.0877], ["Ga", 0.9985, 0.5022, 0.0855], ["Ga", 0.2422, 0.7532, 0.0852], ["Ga", 0.5033, 0.9967, 0.0887], ["Ga", 0.7459, 0.2583, 0.0859], ["Ga", 0.4908, 0.5096, 0.0853], ["Ga", 0.752, 0.7466, 0.0846], ["As", 0.1098, 0.3574, 0.0412], ["As", 0.3866, 0.1317, 0.0486], ["As", 0.121, 0.8851, 0.0411], ["As", 0.3529, 0.6248, 0.0373], ["As", 0.6275, 0.3971, 0.0422], ["As", 0.8718, 0.128, 0.0434], ["As", 0.6174, 0.8703, 0.0428], ["As", 0.8899, 0.6377, 0.0371], ["Ga", 0.965, 0.2529, 0.9912], ["Ga", 0.2722, 0.0026, 0.0052], ["Ga", 0.972, 0.8083, 0.9904], ["Ga", 0.192, 0.5116, 0.9993], ["Ga", 0.5111, 0.2567, 0.0047], ["Ga", 0.7296, 0.017, 0.0041], ["Ga", 0.4697, 0.7727, 0.9987], ["Ga", 0.7833, 0.489, 0.9972], ["O", 0.6979, 0.9276, 0.7647], ["N", 0.5688, 0.4667, 0.4861], ["O", 0.7755, 0.507, 0.5427], ["O", 0.3448, 0.8741, 0.6519], ["Dy", 0.9162, 0.361, 0.7962], ["O", 0.0771, 0.9188, 0.498], ["Dy", 0.2632, 0.9967, 0.5034], ["O", 0.8021, 0.563, 0.9435], ["O", 0.2223, 0.5549, 0.7049], ["O", 0.3539, 0.3089, 0.7096], ["O", 0.5511, 0.5567, 0.8766], ["O", 0.5375, 0.6751, 0.9562], ["Dy", 0.7542, 0.1391, 0.7509], ["Dy", 0.5839, 0.2692, 0.4995], ["O", 0.3024, 0.2003, 0.7979], ["Ta", 0.1349, 0.7524, 0.5091], ["O", 0.3238, 0.437, 0.7766], ["Dy", 0.4574, 0.2871, 0.7721], ["O", 0.6251, 0.4142, 0.9353], ["N", 0.0175, 0.4524, 0.5699], ["O", 0.2909, 0.2567, 0.8831], ["N", 0.6342, 0.1502, 0.9801], ["O", 0.2338, 0.6587, 0.6255], ["O", 0.5288, 0.3502, 0.8326], ["Dy", 0.5036, 0.9562, 0.7679], ["O", 0.6351, 0.8514, 0.6444], ["O", 0.8497, 0.3104, 0.7277], ["Dy", 0.2166, 0.2693, 0.9445], ["N", 0.547, 0.8418, 0.8226], ["O", 0.8163, 0.9979, 0.6064], ["Dy", 0.1735, 0.8477, 0.618], ["Ta", 0.1377, 0.4505, 0.53], ["O", 0.8002, 0.3045, 0.8859], ["O", 0.4624, 0.3337, 0.6108], ["Ta", 0.7442, 0.1434, 0.5968], ["Dy", 0.2174, 0.3725, 0.8291], ["N", 0.1318, 0.4823, 0.949], ["O", 0.8558, 0.1816, 0.8101], ["O", 0.6989, 0.0454, 0.5393], ["O", 0.0608, 0.8151, 0.67], ["O", 0.8082, 0.5486, 0.7163], ["O", 0.9964, 0.7287, 0.5418], ["O", 0.7425, 0.6934, 0.7949], ["O", 0.2974, 0.4908, 0.8735], ["O", 0.8085, 0.1102, 0.924], ["Dy", 0.9055, 0.9329, 0.6631], ["Ta", 0.5442, 0.9926, 0.5346], ["O", 0.2385, 0.8013, 0.5536], ["O", 0.4557, 0.1316, 0.5411], ["Dy", 0.348, 0.635, 0.5714], ["N", 0.243, 0.0801, 0.9563], ["O", 0.4808, 0.662, 0.6318], ["O", 0.8354, 0.3463, 0.9715], ["O", 0.3824, 0.8952, 0.9768], ["Dy", 0.9798, 0.662, 0.7029], ["O", 0.5767, 0.2037, 0.9002], ["Dy", 0.9448, 0.4335, 0.9082], ["O", 0.5696, 0.1239, 0.7902], ["O", 0.0449, 0.078, 0.6466], ["O", 0.591, 0.9301, 0.9278], ["O", 0.2194, 0.0746, 0.567], ["Dy", 0.1855, 0.6184, 0.9025], ["Ta", 0.6504, 0.5853, 0.5125], ["O", 0.4767, 0.9574, 0.4834], ["O", 0.7198, 0.6072, 0.6218], ["Ta", 0.068, 0.1133, 0.59], ["Dy", 0.6358, 0.5179, 0.8149], ["Dy", 0.8963, 0.6116, 0.5856], ["Dy", 0.3113, 0.26, 0.5734], ["Dy", 0.3519, 0.6816, 0.6778], ["O", 0.5165, 0.8702, 0.5706], ["O", 0.6064, 0.1225, 0.626], ["O", 0.7175, 0.3666, 0.7853], ["Dy", 0.4566, 0.3813, 0.8948], ["O", 0.614, 0.1367, 0.4513], ["O", 0.9839, 0.5778, 0.6437], ["O", 0.8309, 0.2461, 0.63], ["O", 0.6722, 0.7094, 0.4769], ["O", 0.6117, 0.2596, 0.7253], ["Dy", 0.9489, 0.1571, 0.8756], ["O", 0.2115, 0.1201, 0.4626], ["O", 0.8714, 0.0746, 0.7057], ["O", 0.4962, 0.0512, 0.7021], ["N", 0.8576, 0.8872, 0.4701], ["O", 0.6935, 0.2839, 0.5608], ["O", 0.8716, 0.8093, 0.8464], ["Dy", 0.9607, 0.2303, 0.6784], ["Dy", 0.1889, 0.9178, 0.9212], ["Dy", 0.8776, 0.3396, 0.5283], ["O", 0.8383, 0.9028, 0.9767], ["O", 0.0294, 0.3303, 0.8542], ["O", 0.2189, 0.5987, 0.5182], ["Dy", 0.1333, 0.467, 0.6295], ["O", 0.7604, 0.7707, 0.567], ["O", 0.4011, 0.3223, 0.4598], ["Ta", 0.7104, 0.86, 0.8179], ["O", 0.8272, 0.512, 0.8374], ["O", 0.7368, 0.9986, 0.8511], ["O", 0.77, 0.2907, 0.4779], ["O", 0.1992, 0.302, 0.5212], ["Dy", 0.7715, 0.9092, 0.9131], ["O", 0.032, 0.9412, 0.5849], ["O", 0.4119, 0.2899, 0.9598], ["O", 0.6396, 0.4021, 0.6676], ["O", 0.0184, 0.2499, 0.9365], ["O", 0.0577, 0.7922, 0.9434], ["O", 0.1006, 0.6687, 0.4547], ["N", 0.4959, 0.8067, 0.7156], ["Ta", 0.2225, 0.4043, 0.7292], ["Ta", 0.4981, 0.9109, 0.6714], ["Ta", 0.912, 0.6564, 0.8269], ["O", 0.0133, 0.4489, 0.4866], ["Dy", 0.2702, 0.0967, 0.8507], ["O", 0.6901, 0.7331, 0.8934], ["Dy", 0.6879, 0.7095, 0.7278], ["O", 0.1117, 0.3527, 0.6866], ["O", 0.1019, 0.0352, 0.8736], ["O", 0.9879, 0.6465, 0.7778], ["Dy", 0.4801, 0.8157, 0.8886], ["Ta", 0.7079, 0.2464, 0.9364], ["O", 0.2659, 0.457, 0.5769], ["N", 0.5498, 0.6163, 0.5591], ["O", 0.9367, 0.162, 0.5569], ["O", 0.0223, 0.5992, 0.867], ["Dy", 0.5075, 0.2443, 0.6691], ["Dy", 0.6695, 0.2046, 0.8405], ["O", 0.1427, 0.2586, 0.6085], ["Ta", 0.6447, 0.5957, 0.9229], ["Ta", 0.7057, 0.4159, 0.722], ["Dy", 0.8841, 0.908, 0.5395], ["O", 0.8374, 0.7856, 0.7006], ["O", 0.2701, 0.8154, 0.4742], ["O", 0.1, 0.3771, 0.7699], ["O", 0.5932, 0.5259, 0.7467], ["Dy", 0.6213, 0.4384, 0.6016], ["O", 0.2973, 0.7688, 0.9001], ["Dy", 0.462, 0.0691, 0.9403], ["Ta", 0.6257, 0.7287, 0.6002], ["O", 0.385, 0.9878, 0.8845]]}, "definitions": "The barrier for holes is the channel's valence edge less the insulator's, and that for electrons is the insulator's conduction edge less the channel's. By our own rule, the glass's valence edge passes over one filled level for every 20 anions, which in oxides usually puts it 0.2 to 0.7 eV under the highest, and with nitrogen can put it further. Its conduction edge passes over up to as many empty levels that are spread over fewer than ten atoms.", "run_times": ["r²SCAN and HSE06 on the channel's crystal in our DFT code (8 atoms): 46 s on 16 vCPUs (Intel Xeon).", "melt, quench and vibrations of the glass with PET-MAD, 6 runs (98 atoms): 802 to 1,254 s each on 4 vCPUs (Intel Xeon).", "r²SCAN relaxation of the glass in our DFT code, 6 runs (98 atoms): 187 to 1,142 s each on 16 vCPUs (AMD EPYC, Intel Xeon).", "levels of the glass in our DFT code, once with HSE06 and twice with dielectric-dependent PBE0, 6 runs (98 atoms): 209 to 432 s each on 16 vCPUs (AMD EPYC, Intel Xeon).", "melt and quench of the insulator on the channel with PET-MAD, 10 runs (227 atoms): 581 to 1,130 s each on 16 vCPUs (AMD EPYC, Intel Xeon).", "r²SCAN relaxation of the stack in our DFT code, 10 runs (227 atoms): 309 to 1,082 s each on 16 vCPUs (AMD EPYC, Intel Xeon)."]}